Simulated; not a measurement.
{"formula": "HfV2", "space_group": "Fd-3m", "property": "sound speeds, the Debye temperature, and rough estimates of the thermal conductivity", "method": {"name": "Christoffel's equation for sound, starting from the crystal as relaxed in optB88-vdW", "program": "VASP 6.6.1", "run_in": "optB88-vdW", "by_quantity": ["Debye temperature, longitudinal speed of sound, transverse speed of sound: optB88-vdW, from the elastic constants"], "in_general": "The elastic constants, from strained cells in the ground state's own method, give the speeds and the Debye temperature. Cahill's model gives the conductivity of a glass, and Slack's formula a rough one for the crystal, with no scattering calculated and the anharmonicity guessed from Poisson's ratio. In our test on 51 measured crystals, with r²SCAN's elastic constants, Slack's was typically off by a factor of 2.6, either way. The ground state's own program gives the stresses. Our own scripts fit the elastic constants to them, and apply the published formulas."}, "structure": {"origin_choice": 2, "cell": {"a": 7.278}, "sites": [["Hf", "8a", 0.125, 0.125, 0.125], ["V", "16d", 0.5, 0.5, 0.5]], "relaxed_in": "optB88-vdW", "starting_structure": "a measured one from the Crystallography Open Database"}, "values": {"longitudinal_sound_speed_of_a_polycrystal_in_km/s": 4.0, "shear_sound_speed_of_a_polycrystal_in_km/s": 0.56, "Debye_mean_of_the_sound_speeds_in_km/s": 0.63, "highest_sound_speed_in_any_direction_in_km/s": 4.02, "lowest_sound_speed_in_any_direction_in_km/s": 0.48, "acoustic_impedance_of_a_polycrystal_in_MRayl": 38.6, "Debye_temperature_from_the_elastic_constants_in_K": 75, "least_lattice_thermal_conductivity_at_300_K_by_Cahill's_model_in_W/(m_K)": 0.41, "lattice_thermal_conductivity_at_300_K_by_Slack's_formula_in_W/(m_K)": null}, "notes_on_the_results": {"notes": ["Sound, from the elastic constants by VASP's optB88-vdW: in a polycrystal 4.00 km/s lengthwise and 0.56 in shear, from a bulk modulus of 150 GPa, a shear modulus of 3.0 GPa and a density of 9.66 g/cm³. Its acoustic impedance is 38.6 MRayl.", "The three waves' speeds in km/s are 4.02, 0.48 and 0.48 along a. Over all directions they range from 0.48 to 4.02.", "Debye temperature: 75 K, from a mean speed of 0.63 km/s, which is over the single crystal's directions and weights the slowest waves most.", "Cahill's model gives 0.41 W/(m K) at 300 K for the conductivity that its lattice would have as a glass, which is roughly the least that it could have.", "In optB88-vdW it is a metal, whose electrons carry and scatter heat, so Slack's estimate is left out."]}, "run_times": {"this_calculation": ["The learned potential PET-OMat, finite-difference Hessian to precondition DFT's relaxation, 2 runs (6 atoms): 9 to 11 s each on 4 vCPUs (Intel Xeon).", "VASP, optB88-vdW relaxation in a fixed cell for the elastic constants, 2 runs (6 atoms, 13×13×13 k-mesh): 6.6 min (2 steps) and 9.7 min (3 steps) on 16 vCPUs (AMD EPYC).", "Together these used 4.4 vCPU-hours."]}}